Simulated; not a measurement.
{"formula": "Cs2TiF6", "space_group": "Fm-3m", "property": "electric field gradients and quadrupole couplings", "method": {"name": "r²SCAN", "program": "dft", "known_error": "In our tests on 74 crystals, 83 quadrupole couplings of various elements lay typically 10% from the measured ones, and within 25% four times in five, though small ones can be far off."}, "notes": ["The gradients are for atoms at rest. Vzz is the tensor's principal value of largest size.", "The remaining notes are on the crystal's structure and ground state.", "The gap of a halide in r²SCAN is typically 25 to 35% too narrow, by our tests."], "structure": {"cell": {"a": 9.034}, "sites": [["Cs", "8c", 0.25, 0.25, 0.25], ["Ti", "4a", 0, 0, 0], ["F", "24e", 0.2074, 0, 0]], "relaxed_in": "r²SCAN", "starting_structure": "a calculated one from the Materials Cloud three-dimensional crystals database, as copied in the data set Massive Atomic Diversity"}, "values": {"sites": {"Cs": {"Vzz_1e21_V_per_m2": 0.0}, "Ti": {"Vzz_1e21_V_per_m2": 0.0}, "F": {"Vzz_1e21_V_per_m2": 3.65, "asymmetry": 0.0, "Vzz_axis": "along ⟨100⟩ (towards a neighbouring Ti)"}}}, "ground_state": {"method": "r²SCAN", "program": "dft", "energy_above_hull_meV_per_atom": 7, "magnetic_order": "none"}, "notes_on_the_results": {"notes": ["Among the atoms of F, Vzz lies along 3 different directions.", "By Löwdin's projections, F's p orbital along the axis of Vzz holds 1.81 electrons, and the two across it 1.87 each on average. These counts move charge from anions to cations, so they compare only between sites with like neighbours, and to about 0.03 electron. In our tests an imbalance of under 0.2 electron followed the gradient poorly.", "The remaining notes are on the crystal's structure and ground state.", "The crystal lies 7 meV per atom above another structure of this formula, a measured one (COD 1567265) in space group P-3m1."]}, "run_times": {"this_property": ["r²SCAN single point with electric field gradients (9 atoms, 6×6×6 k-mesh): 7 s on 4 vCPUs (AMD EPYC).", "r²SCAN single point (9 atoms, 6×6×6 k-mesh): 7 s on 4 vCPUs (AMD EPYC).", "Together these used 56 vCPU-seconds."]}}